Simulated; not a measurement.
{"formula": "Y4C7", "space_group": "P2_1/c", "property": "surface energy and work function", "of": {"face": "(1 0 -2)", "termination": "C, with YC at 0.28 Å, C at 0.58 Å and Y at 0.73 Å beneath it as cut"}, "method": {"name": "r²SCAN on a slab", "program": "dft", "known_error": "In our r²SCAN tests, work functions were 0.2 eV too low on average and up to 0.7 (37 faces of 16 crystals), and five elements' mean surface energies within 21% of measurement; compounds' are untested."}, "notes": ["The surface stress is rough: in our test on one face of a metal, it went from 0.8 to 1.9 N/m with the mesh and the thickness.", "The slab is bare and stoichiometric. A learned potential (PET-OMat) chose its cut and starting positions, from which r²SCAN relaxed it. A reconstruction may have been missed, and no other thickness was tried."], "caution": "The crystal's structure or ground state is in some doubt; see the notes after the results.", "structure": {"cell": {"a": 3.713, "b": 13.709, "c": 6.472, "beta": 104.62}, "sites": [["Y", "4e", 0.0544, 0.1632, 0.1604], ["Y", "4e", 0.3676, 0.0553, 0.7397], ["C", "2a", 0, 0, 0], ["C", "4e", 0.2665, 0.6048, 0.0495], ["C", "4e", 0.3803, 0.6964, 0.0472], ["C", "4e", 0.4676, 0.2162, 0.9239]], "relaxed_in": "r²SCAN", "starting_structure": "a calculated one from the Materials Project", "slab": {"atoms": 88, "thickness_A": 10.9, "surface_cell": {"a": 8.53, "b": 13.71, "gamma": 90.0}}}, "values": {"surface_energy_J_per_m2": 0.92, "work_function_eV": 3.38, "tensile_surface_stress_averaged_over_directions_N_per_m": 1.3, "outer_atoms_move_out_from_slab_middle_A": {"C": -0.04}}, "ground_state": {"method": "r²SCAN", "program": "dft", "energy_above_hull_meV_per_atom": 0, "magnetic_order": "none"}, "notes_on_the_results": {"notes": ["The cut breaks 17.1 Y–C (2.53 to 2.82 Å) and 8.6 Y–Y (3.52 to 3.60 Å) bonds per nm², besides 3.4 Y–C (2.99 Å) contacts, for the two new faces together.", "The remaining notes are on the crystal's structure and ground state.", "The ground state's bands, in r²SCAN, touch or overlap only slightly, and that functional can close a real gap."]}, "run_times": {"this_property": ["The learned potential PET-OMat, first guess at the structure, which DFT may not use (22 atoms): 14 s on 4 vCPUs (AMD EPYC).", "The learned potential PET-OMat, screening and relaxations of candidate slabs, 3 runs (at most 112 atoms): from 91 s (1 face) to 6.3 min (14 faces) on 16 vCPUs, summing to 11 min.", "r²SCAN relaxation in a fixed cell, 4 runs (cell with vacuum): from 4.8 min (22 atoms, 60 k-points, 7 steps) to 9.6 min (44 atoms, 30 k-points, 9 steps) on 16 vCPUs, summing to 27 min.", "r²SCAN single point, 8 runs: from 20 s (22 atoms, 660 k-points) to 4.3 min (88 atoms, 28 k-points, cell with vacuum) on 16 vCPUs, summing to 14 min.", "Together these used 14 vCPU-hours.", "These runs were for 4 cuts of its faces together."]}}